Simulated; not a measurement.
{"formula": "MgNi(OH)2Cl2", "space_group": "P3m1", "property": "orbital make-up of the electronic states", "method": {"name": "r²SCAN+U+rVV10 (U = 2.4 eV on Ni), with Löwdin's projections of the states", "program": "our DFT code", "known_error": "In our tests on eleven compounds of Cr to Ni, VASP's U, which acts on other orbitals than our DFT code's, gave the d states 1 to 9 points more of the valence edge, in one made the lowest empty state another band's, and moved the d states' centre up by up to 0.4 eV and the anion's p down by up to 0.6 in the five where those were compared, while another choice of orbitals often changes a share by 10 to 60% of itself."}, "notes": ["Our DFT code projects the states on free atoms' orbitals, made orthogonal by Löwdin's method, and our own script averages over energy, so counts and shares are approximate.", "A shell's centre is the mean energy of the middle 80% of its filled states, over all its element's atoms, and its marks are the means around their 10% and 90% points. Its count includes its share of the bonds, so a formally empty shell has one too.", "What a shell has below the lowest energy that is counted, as in the 2s bands of N, O and F, is left out, so its count can be short.", "Energies are from the valence-band top, and states are counted down to −12 eV. A shell may have gaps between its marks, so its centre is a mean and needn't be a level. Weight in a distant band can pull a mark far out, and the centre too.", "The U lowers the filled states of the shell that it acts on and raises the empty ones, so these figures depend on its size.", "The shares of the highest filled and the lowest empty state are means over any states that are degenerate with them. Those within 0.3 eV can differ, since a flatter band nearby can outweigh that state.", "The rest of the states lies in shells that aren't named, such as most elements' outer s, or in no orbital, as between the atoms. Most metals' empty p shells aren't projected on, so their neighbours' counts and shares take in part of that weight.", "The remaining notes are on the crystal's structure and ground state.", "In our tests on oxides of divalent Mn or Ni, the gap in r²SCAN with a U was mostly too narrow, by up to 1.8 eV.", "r²SCAN+U+rVV10 can choose the wrong magnetic order, or give one to a crystal that really has none."], "caution": "The crystal's structure or ground state is in some doubt; see the notes after the results.", "structure": {"cell": {"a": 3.317, "c": 10.347}, "sites": [["Mg", "1a", 0, 0, 0], ["Ni", "1b", "1/3", "2/3", 0.4943], ["O", "1c", "2/3", "1/3", 0.0786], ["O", "1c", "2/3", "1/3", 0.5751], ["H", "1c", "2/3", "1/3", 0.1721], ["H", "1c", "2/3", "1/3", 0.6687], ["Cl", "1a", 0, 0, 0.3495], ["Cl", "1b", "1/3", "2/3", 0.843]], "relaxed_in": "r²SCAN+U+rVV10 (U = 2.4 eV on Ni)", "starting_structure": "a calculated one from the Open Quantum Materials Database"}, "values": {"filled_shells": {"Ni 3d": {"electrons_per_atom": 8.2, "centre_eV": -2.81, "lower_mark_eV": -5.2, "upper_mark_eV": -1.3}, "O 2p": {"electrons_per_atom": 5.2, "centre_eV": -3.51, "lower_mark_eV": -6.4, "upper_mark_eV": -1.3}, "H 1s": {"electrons_per_atom": 0.3, "centre_eV": -6.06, "lower_mark_eV": -6.6, "upper_mark_eV": -3.1}, "Cl 3p": {"electrons_per_atom": 5.7, "centre_eV": -2.17, "lower_mark_eV": -4.3, "upper_mark_eV": -0.7}}, "shares_within_0.3_eV_of_the_valence_band_top_percent": {"Cl 3p": 64, "O 2p": 22, "Ni 3d": 13, "the rest": 1}, "shares_within_0.3_eV_of_the_conduction_band_bottom_percent": {"Ni 3d": 86, "Cl 3p": 5, "O 2p": 3, "H 1s": 1, "the rest": 5}, "shares_of_the_highest_filled_state_percent": {"Cl 3p": 55, "O 2p": 27, "Ni 3d": 18, "the rest": 1}, "shares_of_the_lowest_empty_state_percent": {"Ni 3d": 89, "Cl 3p": 4, "O 2p": 1, "H 1s": 1, "the rest": 4}, "other_spins_edge_below_the_valence_band_top_eV": 0.13, "other_spins_edge_above_the_conduction_band_bottom_eV": 1.27, "top_and_bottom_have_opposite_spins": true}, "ground_state": {"method": "r²SCAN+U+rVV10", "program": "our DFT code", "energy_above_hull_meV_per_atom": 40, "magnetic_order": "ferromagnetic", "kind_of_order_is_decided_in_this_method": false}, "notes_on_the_results": {"notes": ["The remaining notes are on the crystal's structure and ground state.", "The magnetic order is undecided, since the lowest states are too close to rank with confidence."]}, "run_times": {"this_property": ["Our DFT code, r²SCAN+U+rVV10 single point with density of states (8 atoms, 243 k-points, 2,166-point k-mesh for the density of states, spin-polarised): 30 s on 16 vCPUs (Intel Xeon)."]}}